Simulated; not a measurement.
{"formula": "Ba2InSbSe5", "space_group": "Cmc2_1", "property": "relaxed structure and ground state", "method": {"name": "LDA", "program": "dft", "in_general": "The crystal is relaxed with density functional theory in a plane-wave PAW code, using LDA, the local density approximation, with spin. DFT starts from a learned potential's guess (PET-MAD or PET-OMat) where that lies near the starting structure, and from the starting structure too where the guess goes far. A few collinear magnetic orders are tried wherever a moment survives, and the relaxation keeps the starting symmetry unless such an order lowers it. All this is at 0 K, for perfectly ordered crystals, without zero-point energy, spin–orbit coupling, a Hubbard U or long-range dispersion forces.", "caveats": ["Its PAW files were made for PBE, and in tests two programs' LDA formation energies typically differed by 0.01 eV per atom, and by 0.02 in oxides."]}, "structure": {"cell": {"a": 4.239, "b": 18.654, "c": 12.833}, "sites": [["Ba", "4a", 0, 0.1134, 0], ["Ba", "4a", 0, 0.1299, 0.3774], ["In", "4a", 0, 0.44, 0.2413], ["Sb", "4a", 0, 0.2171, 0.6661], ["Se", "4a", 0, 0.0461, 0.6255], ["Se", "4a", 0, 0.2836, 0.0226], ["Se", "4a", 0, 0.3096, 0.3234], ["Se", "4a", 0, 0.3568, 0.6866], ["Se", "4a", 0, 0.4955, 0.9152]], "relaxed_in": "LDA", "starting_structure": "a measured one from the Crystallography Open Database", "before_relaxation": {"space_group": "Cmc2_1", "cell": {"a": 4.305, "b": 18.968, "c": 13.034}, "sites": [["Ba", "4a", 0, 0.1133, 0], ["Ba", "4a", 0, 0.128, 0.3789], ["In", "4a", 0, 0.4389, 0.238], ["Sb", "4a", 0, 0.2205, 0.6642], ["Se", "4a", 0, 0.0442, 0.6281], ["Se", "4a", 0, 0.2834, 0.0225], ["Se", "4a", 0, 0.3099, 0.3173], ["Se", "4a", 0, 0.3561, 0.6868], ["Se", "4a", 0, 0.4982, 0.9101]]}}, "values": {"volume_Å3_per_atom": 28.19, "density_g_per_cm3": 5.93, "formation_energy_eV_per_atom": -1.206, "band_gap_eV": 0.68, "least_direct_gap_eV": 1.15, "magnetic_order": "none"}, "measured": ["Measured at 153 K: a = 4.305 Å, b = 18.968 Å and c = 13.034 Å (Hao et al., Journal of Solid State Chemistry, 2012; COD 1562734). The relaxed volume is 4.7% smaller. In the measured cell, the relaxed fractional coordinates put every atom within 0.08 Å of its measured place."], "notes_on_the_results": {"notes": ["Relaxed Ba₂InSbSe₅: space group Cmc2_1, 18 atoms in the primitive cell, 28.19 Å³ per atom, 5.93 g/cm³", "Neighbours: Ba1 and Ba2 have 8 Se at 3.19 to 3.55 Å. In has 4 Se (1 at 2.54, 2 at 2.60 and 1 at 2.65 Å) [InSe₄ tetrahedron, angles 95 to 117°]. Sb has 6 Se at 2.62 to 3.23 Å [SbSe₆ octahedron, uneven bonds, angles 84 to 98°]. Se1 has 2 In at 2.60 Å (109° apart), 1 Sb at 3.23 Å and 2 Ba at 3.38 and 3.55 Å. Se2 has 2 Sb at 2.81 Å (98° apart) and 3 Ba (1 at 3.19 and 2 at 3.25 Å). Se3 has 1 In at 2.65 Å, 2 Sb at 2.97 Å and 3 Ba at 3.42 Å. Se4 has 1 Sb at 2.62 Å and 4 Ba at 3.25 Å. Se5 has 1 In at 2.54 Å and 4 Ba (2 at 3.19 and 2 at 3.24 Å). The shortest In–Sb distance is 3.74 Å.", "Formation energy: −1.206 eV per atom, from bcc Ba (space group Im-3m), tetragonal In (space group I4/mmm), rhombohedral Sb (space group R-3m) and trigonal Se (space group P3_121).", "Magnetism: no moments survive from a start with parallel spins.", "Band gap (LDA): 0.68 eV, indirect, from a point near k = (0.27, 1, 0) to Γ. The least direct gap is 1.15 eV, at Γ. Here k is in the reciprocal axes of the conventional cell."]}, "run_times": {"this_calculation": ["LDA single point, 2 runs (18 atoms): 41 s (20 k-points, spin-polarised) and 88 s (80 k-points) on 4 vCPUs.", "LDA relaxation (18 atoms, 40 k-points, 8 steps): 18 s on 16 vCPUs (AMD EPYC).", "LDA single point with band energies (18 atoms, 80 k-points, bands at 69 k-points): 43 s on 16 vCPUs (AMD EPYC).", "LDA single point with band energies (18 atoms, 80 k-points, bands at 11 k-points): 66 s on 4 vCPUs (AMD EPYC).", "Together these used 29 vCPU-minutes."]}}